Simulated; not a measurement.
{"formula": "CaIrIn2Ga2", "space_group": "Pmma", "property": "surface energy and work function", "of": {"face": "(1 0 1)", "terminations": ["Ga, with Ca at 0.75 Å beneath it as cut", "Ca, with Ga at 0.26 Å beneath it as cut"]}, "method": {"name": "r²SCAN on a slab", "program": "dft", "known_error": "In our r²SCAN tests, work functions were 0.2 eV too low on average and up to 0.7 (37 faces of 16 crystals), and five elements' mean surface energies within 21% of measurement; compounds' are untested."}, "notes": ["The surface stress is rough: in our test on one face of a metal, it went from 0.8 to 1.9 N/m with the mesh and the thickness.", "The cut breaks 15.4 Ca–Ga (3.10 to 3.47 Å), 8.8 Ca–In (3.34 Å), 8.8 In–Ga (3.04 to 3.07 Å), 4.4 Ga–Ga (2.97 Å), 2.2 In–In (2.97 Å) and 2.2 Ir–Ga (2.39 Å) bonds per nm², for the two new faces together.", "The slab's two sides differ, so its energy and stress are their means, and any pair of numbers is in the order of the terminations.", "The slab is bare and stoichiometric. A learned potential (PET-OMat) chose its cut and starting positions, from which r²SCAN relaxed it, with its middle held. A reconstruction may have been missed, and no other thickness was tried.", "The values leave out spin–orbit coupling."], "structure": {"cell": {"a": 8.328, "b": 4.146, "c": 7.167}, "sites": [["Ca", "2e", 0.25, 0, 0.3876], ["Ir", "2e", 0.25, 0, 0.8351], ["In", "4j", 0.0568, 0.5, 0.6963], ["Ga", "2a", 0, 0, 0], ["Ga", "2f", 0.25, 0.5, 0.0653]], "relaxed_in": "r²SCAN", "starting_structure": "a calculated one from the Open Quantum Materials Database", "slab": {"atoms": 24, "thickness_A": 10.9, "surface_cell": {"a": 4.15, "b": 10.99, "gamma": 90.0}}}, "values": {"mean_surface_energy_J_per_m2": 1.08, "work_function_eV": [3.96, 3.63], "mean_tensile_surface_stress_averaged_over_directions_N_per_m": 0.7, "outer_atoms_move_out_from_slab_middle_A": [{"Ga": -0.08}, {"Ca": -0.19}]}, "ground_state": {"method": "r²SCAN", "program": "dft", "energy_above_hull_meV_per_atom": 3, "magnetic_order": "none"}, "notes_on_the_results": {"notes": ["Another cut of this face gives 1.04 J/m²."]}, "run_times": {"this_property": ["The learned potential PET-OMat, first guess at the structure, which DFT may not use (12 atoms): 8 s on 4 vCPUs (Intel Xeon).", "The learned potential PET-OMat, screening and relaxations of candidate slabs, 3 runs (at most 112 atoms): from 71 s (1 face) to 5.6 min (13 faces) on 16 vCPUs (AMD EPYC), summing to 8.4 min.", "r²SCAN relaxation in a fixed cell, 6 runs (cell with vacuum): from 36 s (24 atoms, 45 k-points, 5 steps) to 4.5 min (48 atoms, 30 k-points, 10 steps) on 16 vCPUs, summing to 12 min.", "r²SCAN single point, 12 runs: from 20 s (12 atoms, 840 k-points) to 1.9 min (48 atoms, 56 k-points, cell with vacuum) on 16 vCPUs, summing to 13 min.", "Together these used 8.8 vCPU-hours.", "These runs were for 6 cuts of its faces together."]}}